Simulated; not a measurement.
{"material": "amorphous Ge₃₁Sb₁₆Se₅₃", "family": "selector and phase-change alloys", "design": {"base": "Se", "second": "Ge", "second_percent": 31, "third": "Sb", "third_percent": 16, "fourth": null, "fourth_percent": 0}, "nominal_atomic_percent": {"Ge": 31.0, "Sb": 16.0, "Se": 53.0}, "method": "A learned potential (a NEP) cooled 6 melts of about 100 atoms (starting temperature 1200 K) at 0.7 K/ps, under 0.3 GPa, and another, PET-MAD, annealed them. r²SCAN+rVV10 then relaxed each glass's atoms and volume at 0 K. The melts were cooled under a load, which was chosen to bring six trial glasses near their measured densities. So fast a quench leaves more disorder than a real glass has, and the composition may really crystallise or unmix. VASP then calculated the cells in r²SCAN+rVV10 at one k-point, without spin. A cell counts as relaxed if no force is over 0.15 eV/Å. A learned potential proposes how the ions follow a strain or a field, and directions in which it slides are pinned. That can leave one cell's modulus a fifth too high. The moduli are Voigt's averages, an upper bound. Neighbours are counted within 0.4 Å of the sum of their covalent radii but not across four-membered rings, and their means are over the atoms. The mean bond length averages each kind of bond's median. The formation energy is from the elements' crystals and molecules, whose runs had their own cutoff and k-meshes, with no correction. The electrons' responses are plain r²SCAN's. The spectrum is of independent electrons on a finer mesh, with the empty bands raised by HSE06's shift. Tauc's line is fitted where α is 100,000 to 400,000 per cm. The index is at 1550 nm, from that spectrum alone. The index leaves out the defects' absorption, below the Tauc gap or under 0.25 eV in r²SCAN. A nearly gapless cell's index can be a fifth from the others'.", "check_against_measurements": {"summary": "Against measurements on chalcogenide films and glasses, this method's mean error, and its root-mean-square error in a change, were: density 3% low and 4% (32 cases, and 1 with no value); Young's modulus 14% low and 20% (32 cases); index 7% high and 11% (18 cases); dielectric constant κ 4% high and 24% (8 cases, and 2 with no value); Tauc gap 22% low and 29% (27 cases). Over amorphous materials of all sorts, they were 1% high and 2% for 50 bond lengths, and 1% high and 13% for 53 coordination numbers. Between like materials the Tauc gap did no better than predicting no change. There were too few cases to judge dielectric constant κ. No formation energy or thermal conductivity was compared.", "properties": {"density": {"bar": "met", "least_change_taken_as_resolved": "10%"}, "Young's modulus": {"bar": "missed, with an error in a change of 20%, against a bar of 13% and 44% for predicting no change", "least_change_taken_as_resolved": "22%"}, "refractive index": {"bar": "missed, with an error in a change of 11%, against a bar of 3.5% and 22% for predicting no change", "least_change_taken_as_resolved": "13%"}, "mean bond length": {"bar": "missed, with an error in a change of 2.7% among films, against a bar of 2% and 22% for predicting no change", "least_change_taken_as_resolved": "4%"}, "mean coordination number": {"bar": "missed, with an error in a change of 13% (15% among films), against a bar of 10% and 69% for predicting no change", "least_change_taken_as_resolved": "17%"}}, "failed": {"Tauc gap, between like materials": "an error in a change of 29%, against a bar of 9% and 24% for predicting no change"}}, "remarks": ["Tauc's line is fitted to the cells' mean r²SCAN spectrum of independent electrons, raised by that much, where α is 100,000 to 400,000 cm⁻¹."], "density_g_per_cm3": {"mean": 4.925, "standard_error": 0.016, "cells": 6}, "youngs_modulus_gpa": {"mean": 23.731, "standard_error": 0.839, "cells": 6}, "refractive_index": {"mean": 3.411, "standard_error": 0.034, "cells": 4}, "static_dielectric_constant": {"mean": 23.098, "standard_error": 1.339, "cells": 4}, "tauc_gap_ev": {"mean": 1.056, "standard_error": 0.031, "cells": 4}, "mean_coordination": {"mean": 2.817, "standard_error": 0.01, "cells": 6}, "mean_bond_length_angstrom": {"mean": 2.536, "standard_error": 0.008, "cells": 6}, "formation_energy_ev_per_atom": {"mean": -0.141, "standard_error": 0.003, "cells": 6}, "reuss_lower_bound_on_youngs_modulus_gpa": 20.77, "neighbours": {"Ge": {"Ge": {"number": 0.548, "median_distance_angstrom": 2.545}, "Sb": {"number": 0.253, "median_distance_angstrom": 2.733}, "Se": {"number": 2.726, "median_distance_angstrom": 2.448}}, "Sb": {"Ge": {"number": 0.49, "median_distance_angstrom": 2.733}, "Sb": {"number": 0.458, "median_distance_angstrom": 2.935}, "Se": {"number": 2.271, "median_distance_angstrom": 2.655}}, "Se": {"Ge": {"number": 1.594, "median_distance_angstrom": 2.448}, "Sb": {"number": 0.686, "median_distance_angstrom": 2.655}}}, "spectrum": {"note": "Near and below the gap it includes the defect states that so fast a quench leaves.", "photon_energy_ev": [0.1, 0.6, 1.1, 1.6, 2.1, 2.6, 3.1, 3.6, 4.1], "epsilon_2": [0.0, 0.0, 0.532, 3.513, 6.817, 9.908, 11.464, 12.708, 12.57]}, "notes_on_the_results": {"remarks": ["HSE06's highest filled and lowest empty levels at Γ, which may be a defect's, lie 1.27, 1.26, 0.88, 1.12 eV apart in the cells. It puts the six levels on each side of the gap 0.37 eV further apart, on average, than r²SCAN does.", "The cells' own indices are 3.329, 3.382, 3.472, 3.461, and those cells' mean density is 4.942 g/cm³."]}, "run_times": ["melt and quench on a learned NEP in LAMMPS, and an anneal on PET-MAD-S 1.6, 6 runs (100 atoms): 1,256 to 1,270 s each on 4 vCPUs (AMD EPYC).", "r²SCAN+rVV10 relaxation in VASP, 6 runs (100 atoms): 648 to 2,059 s each on 16 vCPUs (AMD EPYC).", "r²SCAN response to a field in VASP, 4 runs (100 atoms): 1,134 to 1,594 s each on 16 vCPUs (AMD EPYC, Intel Xeon).", "r²SCAN+rVV10 force constants in VASP, 4 runs (100 atoms): 498 to 809 s each on 16 vCPUs (AMD EPYC).", "r²SCAN+rVV10 elastic constants in VASP, 6 runs (100 atoms): 617 to 1,114 s each on 16 vCPUs (AMD EPYC).", "HSE06 levels in VASP, 4 runs (100 atoms): 169 to 269 s each on 16 vCPUs (AMD EPYC, Intel Xeon).", "r²SCAN optical spectrum in VASP, 4 runs (100 atoms): 338 to 662 s each on 16 vCPUs (AMD EPYC, Intel Xeon)."]}